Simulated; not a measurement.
{"formula": "KCu2H3Se2O10", "space_group": "C2/m", "property": "Bader charges", "method": {"name": "r²SCAN+U (U = 3 eV on Cu), with Bader's analysis of the density", "program": "our DFT code", "known_error": "In our tests on over 100 crystals, our DFT code's and VASP's mean charges of an element differed by 0.01 e in the median, and by about 0.3 e at most, in perchlorates, where our DFT code's match a calculation with all the electrons."}, "notes": ["Sites are numbered by element in the order of the structure's list, and are given only where an element's atoms differ by 0.05 e or more.", "A Bader charge is not an oxidation state: in a salt it's usually smaller, and in an alloy it also counts how the atoms share the space.", "Our own script averages the atoms' charges, and gives any maximum of the density on a bond between two like atoms of a non-metal or metalloid to those atoms.", "The remaining notes are on the crystal's structure and ground state.", "In our tests on ten oxides and oxychlorides of divalent Cu, the gap in r²SCAN with a U missed measured ones by 0.4 eV on average, and was from 1.0 too narrow to 0.4 too wide.", "r²SCAN+U can choose the wrong magnetic order, or give one to a crystal that really has none."], "caution": "The crystal's structure or ground state is in some doubt; see the notes after the results.", "values": {"mean_charges_e": {"K": 0.89, "Cu": 1.33, "H": 0.64, "Se": 2.98, "O": -1.14}, "charges_of_unlike_sites_e": {"O1": -1.2, "O2": -1.12, "O3": -1.15, "O4": -1.12}, "mean_basin_volumes_Å3": {"K": 18.2, "Cu": 9.2, "H": 1.7, "Se": 8.1, "O": 14.7}}, "structure": {"cell": {"a": 9.112, "b": 6.43, "c": 7.88, "beta": 117.43}, "sites": [["K", "2a", 0, 0, 0], ["Cu", "4f", 0.25, 0.25, 0.5], ["H", "2c", 0, 0, 0.5], ["H", "4i", 0.1958, 0, 0.7069], ["Se", "4i", 0.4227, 0, 0.2121], ["O", "4i", 0.1506, 0, 0.5679], ["O", "4i", 0.3025, 0, 0.9837], ["O", "4i", 0.3126, 0, 0.3296], ["O", "8j", 0.0403, 0.2879, 0.2708]], "relaxed_in": "r²SCAN+U (U = 3 eV on Cu)", "starting_structure": "a calculated one from the Materials Cloud three-dimensional crystals database, as copied in the data set Massive Atomic Diversity"}, "ground_state": {"method": "r²SCAN+U", "program": "our DFT code", "energy_above_hull_meV_per_atom": 0, "magnetic_order": "ferromagnetic", "kind_of_order_is_decided_in_this_method": false}, "notes_on_the_results": {"notes": ["The remaining notes are on the crystal's structure and ground state.", "The magnetic order is undecided, since the lowest states are too close to rank with confidence."]}, "run_times": {"this_property": ["Our DFT code, r²SCAN+U single point with Bader charges (18 atoms, 192 k-points, spin-polarised): 33 s on 16 vCPUs (AMD EPYC)."]}}